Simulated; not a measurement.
{"formula": "Ce6ZnSi2S14", "space_group": "P3", "property": "relaxed structure and formation energy", "method": {"name": "r²SCAN", "program": "dft", "known_error": "On compounds other than oxides and halides in our tests, it missed measured formation enthalpies by 0.06 eV per atom and volumes by 1.6% on average. Its competing phases and elements may have used any of our builds. Put on one zero, their energies agreed within 0.13 meV per atom in nine of ten, but about one magnetic run in fifty ended in another state."}, "notes": ["A learned potential took the relaxation's first steps, and DFT finished it. No distortion of lower symmetry was looked for, except any that an order of spins or orbitals brings, so the crystal may be unstable against one.", "The hull is built from a list of measured and predicted phases of these elements, in the same method. Most of those were relaxed by a learned potential and then loosely by DFT, which in a few left the potential's cell as it was.", "A label such as Ce1 counts that element's sites, in the structure's order.", "The formation energy is relative to fcc Ce, hcp Zn, diamond Si and orthorhombic S₈.", "Our list of phases has no other structure of this formula, so none was compared.", "r²SCAN leaves the 4f electron of trivalent Ce at the Fermi level, which can make an insulator a metal. A partly filled 4f shell has several states in r²SCAN, and a calculation can end in one that is up to 0.1 eV per atom above the lowest.", "r²SCAN can choose the wrong magnetic order, or give one to a crystal that really has none.", "The moment on Ce is the spin alone, without the orbital moment, which opposes the spin and is usually larger."], "caution": "Some of these results are doubtful; see the notes after them.", "values": {"formation_energy_eV_per_atom": -1.899, "energy_above_hull_meV_per_atom": 0, "cohesive_energy_eV_per_atom": 5.2, "band_gap_eV": 0.82, "gap_is_direct": true, "least_direct_gap_eV": 0.82, "density_g_per_cm3": 4.48, "volume_Å3_per_atom": 22.76, "magnetic_order": "ferromagnetic", "kind_of_order_is_decided_in_this_method": false, "net_moment_μB_per_formula_unit": 6.0, "dimensions_of_bonding": 3, "is_polar": true, "nearest_neighbours_Å": {"Si–S": 2.1, "Zn–S": 2.54, "Ce–S": 2.82}, "neighbours": {"Ce1 and Ce2": "8 S at 2.82 to 3.20 Å", "Zn": "6 S (3 at 2.54 and 3 at 2.63 Å) [ZnS₆ octahedron, angles 85 to 96°]", "Si1 and Si2": "4 S at 2.10 to 2.14 Å [SiS₄ tetrahedron]", "S1, S2, S4 and S6": "1 Si at 2.10 to 2.14 Å and 3 Ce at 2.90 to 3.08 Å", "S3 and S5": "1 Zn at 2.54 to 2.63 Å and 4 Ce at 2.82 to 3.20 Å"}, "shortest_distances_of_other_pairs_Å": {"Ce–Zn": 3.5, "Ce–Si": 3.67}, "lowest_mixture_of_other_formulas": [{"formula": "Ce2SiS5", "space_group": "P2_1/c", "share_of_atoms": 0.696, "formation_energy_eV_per_atom": -1.84, "structure_is_from": "the Materials Project"}, {"formula": "Ce2S3", "space_group": "Pnma", "share_of_atoms": 0.217, "formation_energy_eV_per_atom": -2.422, "structure_is_from": "the Materials Project"}, {"formula": "ZnS", "space_group": "F-43m", "share_of_atoms": 0.087, "formation_energy_eV_per_atom": -0.982, "structure_is_from": "the Materials Project"}], "energy_above_that_mixture_meV_per_atom": -7}, "measured": ["Measured on ZnCe6Si2S14 (hexagonal, P63): band gap 1.8 eV."], "structure": {"cell": {"a": 10.241, "c": 5.763}, "sites": [["Ce", "3d", 0.1248, 0.3558, 0], ["Ce", "3d", 0.357, 0.2309, 0.4963], ["Zn", "1a", 0, 0, 0.7531], ["Si", "1b", "1/3", "2/3", 0.4163], ["Si", "1c", "2/3", "1/3", 0.909], ["S", "1b", "1/3", "2/3", 0.7801], ["S", "1c", "2/3", "1/3", 0.2734], ["S", "3d", 0.0857, 0.2426, 0.5271], ["S", "3d", 0.1135, 0.5889, 0.276], ["S", "3d", 0.2438, 0.16, 1.0039], ["S", "3d", 0.5251, 0.1132, 0.7702]], "relaxed_in": "r²SCAN", "before_relaxation": {"source": "a guess, made by putting other elements into another crystal's structure, and relaxing or resizing it with learned potentials", "space_group": "P3", "cell": {"a": 10.266, "c": 5.718}, "sites": [["Ce", "3d", 0.1213, 0.3558, 0], ["Ce", "3d", 0.3558, 0.2334, 0.4973], ["Zn", "1a", 0, 0, 0.7584], ["Si", "1b", "1/3", "2/3", 0.4144], ["Si", "1c", "2/3", "1/3", 0.9105], ["S", "1b", "1/3", "2/3", 0.7794], ["S", "1c", "2/3", "1/3", 0.276], ["S", "3d", 0.0833, 0.2428, 0.5219], ["S", "3d", 0.1147, 0.5914, 0.2737], ["S", "3d", 0.2428, 0.1616, 0.9997], ["S", "3d", 0.5243, 0.1145, 0.7706]]}}, "notes_on_the_results": {"notes": ["The lowest orders that were compared lie within 1 meV per magnetic atom of each other, so in this method the crystal would order only below about 10 K, if at all, unless other pairs of spins couple more strongly.", "Through its 8 S, each Ce shares faces with 2 Ce and 1 Zn, edges with 4 Ce and 1 Si, and corners with 6 Ce, 1 Zn and 2 Si. Through its 6 S, Zn shares faces with 6 Ce, and corners with 6 Ce. Through its 4 S, each Si shares edges with 3 Ce, and corners with 6 Ce.", "The relaxed crystal is itself among the listed phases, one built by analogy with a form of La₆ZnSi₂S₁₄.", "The magnetic order is undecided, since the lowest states are too close to rank with confidence.", "The gap depends on the order: in r²SCAN and on the same k-points, another state, with opposed spins and no net moment, has a gap that is 0.05 eV wider.", "The band gap is direct, at a point near k = (0.67, −0.33, 0.01). Both edges of the gap belong to the majority spin. The valence bands are as high at Γ, to within 0.01 eV. Here k is in the reciprocal axes of the conventional cell.", "Beside the open 4f shell of trivalent Ce, the gap in r²SCAN usually opens at the 4f levels, and one of this size was typically a third of HSE06's in our tests."]}, "run_times": {"relaxation_and_ground_state": ["The learned potential PET-MAD, first guess at the structure, which DFT may not use (23 atoms): 10 s on 4 vCPUs (AMD EPYC).", "r²SCAN single point (23 atoms, 24 k-points, spin-polarised): 28 min on 4 vCPUs (Intel Xeon).", "r²SCAN single point, 8 runs (spin-polarised): from 5.4 min (23 atoms, 36 k-points, light settings) to 17 min (23 atoms, 128 k-points) on 16 vCPUs (Intel Xeon), summing to 79 min.", "r²SCAN relaxation, with its SCF unconverged (23 atoms, 36 k-points, spin-polarised): 4.5 min on 16 vCPUs (Intel Xeon).", "r²SCAN relaxation (23 atoms, 36 k-points, spin-polarised, 10 steps): 30 min on 16 vCPUs (Intel Xeon).", "r²SCAN single point (23 atoms, 36 k-points, light settings): 66 s on 4 vCPUs (Intel Xeon).", "r²SCAN single point, 15 runs (spin-polarised): from 65 s (23 atoms, 36 k-points, light settings) to 7.8 min (46 atoms, 56 k-points) on 16 vCPUs (Intel Xeon), summing to 34 min.", "r²SCAN single point with band energies, 2 runs (23 atoms, 112 k-points, spin-polarised): 8.2 min (bands at 37 k-points) and 32 min (bands at 63 k-points) on 16 vCPUs.", "Together these used 52 vCPU-hours."]}}